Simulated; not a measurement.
{"film": "amorphous In–Ga oxide (In:Ga = 1:2)", "defect": "one added H", "method": "Plane-wave PAW DFT in VASP 6.6.1, with the potentials In_d, Ga_d_GW, Zn, O and H, at 450 eV, in a periodic amorphous cell of about 72 metal atoms, made self-consistent at the one k-point (¼, ¼, ¼). Each run begins with a rough one in PBEsol, which in a charged cell gives a BRMIX warning, as it starts from neutral atoms. Every run is a single point at a structure that r²SCAN relaxed in our DFT code, in a cell that a learned potential had quenched. A defect's structure is a minimum from a search about one site. It needn't be the lowest there, nor its charge the stable one. The cell has one defect for about 100 O, and a uniform background cancels any charge. Its O are matched to the perfect film's by the least movement, which also names any vacant site, and a distance from the defect is from the nearest of that site and its H. r²SCAN and LAK are meta-GGAs, and HSE06 is a screened hybrid. A shift is a core electron's binding energy, as XPS sees it, less its element's mean in the perfect cell. An initial-state shift has no hole, and is that of the depth of r²SCAN's 1s level, for the metals too. A shift with the hole comes from the cost in total energy of taking an electron from one atom's O 1s, In 3d, Ga 2p or Zn 2p shell and out of the cell, while the valence electrons relax, without spin, and the atoms and the other core electrons are held. That cost less the 1s level's depth is set against its mean over eight O, or two atoms of that metal, drawn at random from the perfect cell, and the difference is added to the initial-state shift. A defect's cell is aligned with the perfect one on the levels of the half of the atoms that lie furthest from the defect. The atoms described are any hydroxyl's O, the nearest metal to any H on metal and, where electrons are trapped, the nearby metal or pair of metals whose spheres gain most s electrons in r²SCAN. Beside an H, those must also match the metals that hold the electrons in our DFT code. If that leaves no O or no metal, the most changed one is added, which is that within 4 Å whose 1s level the defect moves most, up or down. In, Ga and Zn count as bonded to O within 2.65, 2.35 and 2.5 Å, and to H within 2.45, 2.2 and 2.25, and H to O within 1.3.", "film's_making": "The film is modelled by 8 cubic, periodic and stoichiometric cells of 180 atoms, with no surface and no hydrogen of their own. A learned potential cooled each from a melt, at 10 K/ps from 1,900 to 700 K, at no pressure. r²SCAN relaxed the cells to zero pressure, though a cube keeps a shear stress of about 1 GPa, and aged them: it put a vacancy (neutral, and +2) or a proton at each O, or a hydride beside each metal atom, relaxed, undid that and relaxed again, and kept any form that was over 0.04 eV lower with no O–O or metal–metal bond. A wider search can still find lower ones. A sputtered or ALD film isn't made so, and its structure may differ.", "known_errors": "An initial-state shift can have the wrong sign beside a defect: in our first 450 or so defects, r²SCAN's hole added 0.4 to 1.0 eV at a hydroxyl, and took 0.3 to 1.0 eV from a metal with trapped electrons, 0.2 ± 0.1 from a hydride's metal and 0.1 ± 0.2 from an O beside a vacancy. Beside a charged defect that was alone, with no free carriers, the shifts would be roughly 0.2 eV higher for each positive charge and lower for each negative one, which can be 100% of them, and that isn't added. The few drawn atoms leave the zero of the shifts with a hole unsure by about 0.04 eV, or 8% of a shift of 0.5 eV. In five defects' cells, a cutoff of 600 eV or four k-points moved r²SCAN's shifts by at most 0.01 eV, or 2% of their mean size. Between gases, such shifts were within about 5% of those of PySCF with all electrons, though each metal had only two or three gases. No larger cell was tried, and no second code has repeated a film.", "lab_check": "Against hydroxyls' measured O 1s shifts in eight crystalline hydroxides and oxyhydroxides, r²SCAN's were 14% (0.16 eV) off on average, mostly too small, which passes our bar of 25%. LAK's and HSE06's were 12% off. In amorphous InGaZnO₄, ZnGa₂O₄ and ZnAl₂O₄, seven separations of O 1s from a metal's line, less the same in that metal's own oxide, were 92% (0.23 eV) off in r²SCAN, which misses that bar, though the sources themselves scatter by 0.1 to 0.3 eV. The shifts of metal–metal bonds in GaSe and InSe had the right sign and were 33% too small, but are too few for a test. No shift at a vacancy or a hydride was checked.", "series": "XPS shifts: added H atoms in amorphous In–Ga oxide (In:Ga = 1:2)", "cell": {"name": "cell 5, site 92", "atoms_with_no_defect": "In24 Ga48 O108", "side_Å": 13.04, "film's_density_g/cm³": 5.82}, "charge": "−1", "hydrogen_is": "a hydroxyl", "atoms_within_4_Å_of_the_defect_or_described_below,_by_their_numbers_in_this_cell,_xyz_in_Å": "H 180: 0.00 0.00 0.00; O 136: -0.55 0.80 -0.04; O 169: 1.26 -1.36 -0.59; Ga 24: -0.33 -1.59 -1.68; O 92: -1.45 -1.85 -0.20; In 5: 1.07 2.18 0.56; In 15: -2.54 -0.07 0.15; O 85: 1.45 0.78 2.00; In 11: 2.35 -0.98 1.24; O 152: 0.52 -1.69 2.26; O 91: -0.85 -0.16 -2.75; Ga 26: -0.76 -0.48 2.93; O 153: 1.68 2.53 -1.39; In 21: -0.87 -3.16 1.37; O 89: -0.47 3.23 1.46; Ga 39: 2.66 -1.83 -1.75; O 94: -1.63 2.80 -1.83; Ga 37: -2.09 1.22 -2.84; In 22: -1.89 1.86 2.65; O 123: 1.17 -1.77 -3.12; O 154: -3.23 1.84 0.86; O 131: -3.42 0.22 -1.77; O 121: -2.01 -1.88 2.77", "about_this_form": ["Its H is bonded as at charge +1, and metals nearby trap the two further electrons. Except in Ga-rich films with no In, such forms nearly always lie over their site's form at +1 in HSE06, even with the Fermi level at the conduction edge.", "The film doesn't go back once this defect is undone, so its changes include a lasting rearrangement."], "atoms": [{"line": "O 1s of atom 136", "is": "a hydroxyl's O", "neighbours_(and_how_many_O_each_metal_has)": "In at 2.18 Å (5 O), In at 2.21 Å (5 O); H at 0.970 Å", "from_the_defect_Å": 0.97, "in_the_perfect_film": "Ga at 1.95 Å (5 O), In at 2.14 Å (5 O), In at 2.23 Å (6 O)", "moved_from_there_Å": 0.78, "initial-state_shift_in_r²SCAN_eV": -0.13, "of_which_the_change_from_the_perfect_film_eV": 0.6, "shift_with_the_hole_eV": {"r²SCAN": 0.36, "LAK": 0.48, "HSE06": 0.33}}, {"line": "In 3d of atom 22", "is": "a metal with a share of the trapped electrons", "neighbours": "O at 2.16, 2.23, 2.31, 2.31 and 2.51 Å; nearest metal Ga at 2.61 Å", "from_the_defect_Å": 3.75, "in_the_perfect_film": "O at 2.06, 2.09, 2.15, 2.18, 2.25 and 2.28 Å; nearest metal In at 2.97 Å", "moved_from_there_Å": 0.41, "s_electrons_gained_in_r²SCAN": 0.14, "initial-state_shift_in_r²SCAN_eV": 0.16, "of_which_the_change_from_the_perfect_film_eV": 0.46, "shift_with_the_hole_eV": {"r²SCAN": -0.37, "LAK": -0.35, "HSE06": -0.44}}, {"line": "Ga 2p of atom 26", "is": "a metal with a share of the trapped electrons", "neighbours": "O at 1.88, 1.88 and 1.89 Å; nearest metal In at 2.61 Å", "from_the_defect_Å": 3.06, "in_the_perfect_film": "O at 1.77, 1.79, 1.83 and 1.91 Å; nearest metal In at 3.02 Å", "moved_from_there_Å": 0.46, "s_electrons_gained_in_r²SCAN": 0.05, "initial-state_shift_in_r²SCAN_eV": -0.02, "of_which_the_change_from_the_perfect_film_eV": 0.28, "shift_with_the_hole_eV": {"r²SCAN": -0.54, "LAK": -0.59, "HSE06": -0.57}}], "other_atoms_within_4_Å": {"columns": "the atom (and its neighbours), its distance from the defect in Å, its initial-state shift in r²SCAN, and the change in that from the perfect film, in eV", "rows": ["O 169 (InGa2) 1.94 -0.14 0.04", "Ga 24 (5 O) 2.34 0.07 0.35", "O 92 (In2Ga) 2.36 -0.42 0.47", "In 5 (5 O) 2.50 -0.31 -0.19", "In 15 (5 O, was 6 O) 2.54 -0.09 0.61", "O 85 (In3, was In3Ga) 2.59 -0.64 -1.08", "In 11 (6 O, was 5 O) 2.84 -0.09 -0.31", "O 152 (In2Ga2, was InGa2) 2.87 -0.20 -0.02", "O 91 (InGa2, was InGa3) 2.88 -0.11 -0.22", "O 153 (In2Ga2) 3.34 0.33 -0.04", "In 21 (6 O, was 5 O) 3.56 -0.33 0.12", "O 89 (In4, was In3) 3.57 -0.07 0.25", "Ga 39 (5 O) 3.67 -0.01 0.19", "O 94 (In2Ga, was In3Ga) 3.73 -0.19 0.13", "Ga 37 (5 O) 3.73 -0.13 0.07", "O 123 (InGa3, was InGa2) 3.77 0.38 0.55", "O 154 (In4) 3.81 0.17 0.24", "O 131 (InGa2) 3.85 -0.37 0.21", "O 121 (InGa2, was In2Ga) 3.91 -0.59 -0.66"]}, "initial-state_shifts_in_r²SCAN_of_the_cell's_107_O_other_than_a_hydroxyl's": {"mean_change_from_the_perfect_film_of_the_12_within_4_Å_eV": -0.01, "greatest_eV": {"here": 0.69, "at_the_same_sites_in_the_perfect_film": 0.81}, "number_over_+0.8_eV": {"here": 0, "at_the_same_sites_in_the_perfect_film": 2}}, "rough_addition_to_the_shifts_beside_the_defect_if_it_were_alone,_with_no_background_or_free_carriers,_as_a_point_charge_in_the_film's_calculated_static_permittivity_eV": -0.2, "mean_seconds_for_one_hole_on_16_vCPUs,_with_the_last_two_starting_from_r²SCAN's_orbitals": {"the start in PBEsol": 303, "r²SCAN": 518, "LAK": 696, "HSE06": 3359}, "run_times": ["r²SCAN ground state, with core levels and field gradients, in VASP, 2 runs (180 to 181 atoms): 662 to 830 s each on 16 vCPUs (AMD EPYC, Intel Xeon).", "single points with a core hole in r²SCAN, then LAK, then HSE06, in VASP, 3 runs (181 atoms): 4,184 to 6,044 s each on 16 vCPUs (AMD EPYC, Intel Xeon).", "LAK ground state, with core levels and field gradients, in VASP (181 atoms): 609 s on 16 vCPUs (Intel Xeon).", "HSE06 ground state, with core levels and field gradients, in VASP (181 atoms): 3,895 s on 16 vCPUs (Intel Xeon)."]}